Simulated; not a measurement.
{"formula": "Hf2Co3Ni", "space_group": "R-3m", "property": "plasma frequency and Fermi velocity", "method": {"name": "r²SCAN", "program": "The DFT code and BoltzTraP2 26.3.1", "known_error": "In our tests on 28 metals, its plasma frequencies missed the measured ones by 13% in the median and were mostly too high, most of all in the magnets Fe and FeSn, at 1.7 and 2.6 times the measured."}, "notes": ["BoltzTraP2 interpolated the bands from 670 irreducible k-points. The sums over the Fermi surface are at 300 K, without spin–orbit coupling. The plasma frequency is Drude's, unscreened. All electrons are taken to have one mean free path λ, which isn't calculated. Correlations that make electrons heavier are left out.", "These are the figures of the magnetic order that is given, and can change much with that order.", "The remaining notes are on the crystal's structure and ground state.", "r²SCAN puts the magnetic metals Cr, Fe and Co too low in energy beside many of their compounds, so one that has been made can seem unstable, most of all where that element is among its competing phases.", "r²SCAN can give a metal moments that are too large, or that the real one lacks, and can choose the wrong order."], "structure": {"cell": {"a": 4.797, "c": 12.336}, "sites": [["Hf", "6c", 0, 0, 0.3799], ["Co", "9d", 0.5, 0, 0.5], ["Ni", "3a", 0, 0, 0]], "relaxed_in": "r²SCAN", "starting_structure": "a calculated one from the Alexandria database"}, "values": {"plasma_frequency_eV": 3.4, "rms_fermi_velocity_1e5_m_per_s": 2.92, "resistivity_times_mean_free_path_1e-16_ohm_m2": 13.5, "lowest_plasma_frequency_eV": 3.36, "highest_plasma_frequency_eV": 3.42, "resistivity_times_mean_free_path_along_best_axis_1e-16_ohm_m2": 13.2, "resistivity_times_mean_free_path_along_worst_axis_1e-16_ohm_m2": 13.9, "spin_polarisation_of_current_percent": 14}, "ground_state": {"method": "r²SCAN", "program": "dft", "energy_above_hull_meV_per_atom": 39, "magnetic_order": "ferromagnetic"}, "notes_on_the_results": {"notes": ["The plasma frequency is 3.42 eV in the ab plane and 3.36 along c, with a root mean square of 3.40.", "The resistivity times λ is 13.2 × 10⁻¹⁶ Ω m² in the ab plane and 13.9 along c, with a harmonic mean of 13.5.", "The mean plasma frequency is 2.57 eV for the majority spin and 2.23 eV for the minority spin, which add in squares. In these sums the two spins have 0.24 and 0.48 states per eV and atom, with root-mean-square velocities of 3.83 and 2.34 × 10⁵ m/s. With one relaxation time, the current's spin polarisation is 14%, in favour of the majority spin."]}, "run_times": {"this_property": ["r²SCAN single point with band energies, 5 runs (6 atoms, 1,296 k-points, spin-polarised): from 8 s (bands at 111 k-points) to 31 s (bands at 670 k-points) on 16 vCPUs (AMD EPYC), summing to 98 s.", "BoltzTraP2, band interpolation and Boltzmann transport, 3 runs (6 atoms, 13 bands): from 7 s (111 irreducible k-points) to 8 s (670 irreducible k-points) on 4 vCPUs (Intel Xeon), summing to 22 s.", "Together these used 28 vCPU-minutes."]}}